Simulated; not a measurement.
{"formula": "HfZr5C6", "space_group": "C2/m", "property": "relaxed structure and formation energy", "method": {"name": "r²SCAN", "program": "dft", "known_error": "On alloys and other crystals with few anions or none in our tests, it missed measured formation enthalpies by 0.05 eV per atom and volumes by 1.5% on average. Its competing phases and elements may have used any of our builds. Put on one zero, their energies agreed within 0.13 meV per atom in nine of ten, but about one magnetic run in fifty ended in another state."}, "notes": ["A learned potential took the relaxation's first steps, and DFT finished it. No distortion of lower symmetry was looked for, except any that an order of spins or orbitals brings, so the crystal may be unstable against one.", "The values with spin–orbit coupling rest on a further run, with no atom moved. All the others leave it out.", "The hull is built from a list of measured and predicted phases of these elements, in the same method. Most of those were relaxed by a learned potential and then loosely by DFT, which in a few left the potential's cell as it was.", "In our tests the cohesive energies of 22 transition metals missed by 0.4 eV per atom on average, and a compound carries its elements' errors in proportion.", "The states at the Fermi level are averaged over about 0.1 eV.", "A label such as Zr1 counts that element's sites, in the structure's order.", "The formation energy is relative to hcp Hf, ω-Zr (lower in r²SCAN than its usual form) and graphite.", "Our list of phases has no other structure of this formula, so none was compared."], "structure": {"cell": {"a": 5.756, "b": 9.968, "c": 5.757, "beta": 109.49}, "sites": [["Hf", "2a", 0, 0, 0], ["Zr", "2d", 0, 0.5, 0.5], ["Zr", "4g", 0, 0.3334, 0], ["Zr", "4h", 0, 0.1668, 0.5], ["C", "4i", 0.2484, 0, 0.7513], ["C", "8j", 0.2486, 0.1657, 0.2487]], "relaxed_in": "r²SCAN", "before_relaxation": {"source": "a calculated one from the Alexandria database", "space_group": "C2/m", "cell": {"a": 5.772, "b": 9.987, "c": 5.771, "beta": 109.51}, "sites": [["Hf", "2a", 0, 0, 0], ["Zr", "2d", 0, 0.5, 0.5], ["Zr", "4g", 0, 0.3334, 0], ["Zr", "4h", 0, 0.1668, 0.5], ["C", "4i", 0.2481, 0, 0.7516], ["C", "8j", 0.2483, 0.1655, 0.2485]]}}, "values": {"formation_energy_eV_per_atom": -1.015, "energy_above_hull_meV_per_atom": 2, "cohesive_energy_eV_per_atom": 7.72, "band_gap_eV": 0.0, "states_at_fermi_level_per_eV_per_atom": 0.13, "unenhanced_sommerfeld_coefficient_mJ_per_K2_per_mol_of_atoms": 0.3, "density_g_per_cm3": 7.54, "volume_Å3_per_atom": 12.98, "magnetic_order": "none", "formation_energy_with_spin_orbit_eV_per_atom": -1.015, "band_gap_with_spin_orbit_eV": 0.0, "states_at_fermi_level_with_spin_orbit_per_eV_per_atom": 0.13, "dimensions_of_bonding": 3, "is_polar": false, "nearest_neighbours_Å": {"Hf–C": 2.34, "Zr–C": 2.35}, "neighbours": {"Hf": "6 C at 2.34 Å and 12 Zr at 3.32 Å [HfC₆ octahedron]", "Zr1": "6 C (4 at 2.35 and 2 at 2.36 Å), 10 Zr at 3.32 Å and 2 Hf at 3.32 Å [ZrC₆ octahedron]", "Zr2": "6 C at 2.35 Å, 9 Zr at 3.32 Å and 3 Hf at 3.32 Å [ZrC₆ octahedron]", "Zr3": "6 C (4 at 2.35 and 2 at 2.36 Å), 10 Zr at 3.32 Å and 2 Hf at 3.32 Å [ZrC₆ octahedron]", "C1": "1 Hf at 2.34 Å and 5 Zr (4 at 2.35 and 1 at 2.36 Å)", "C2": "1 Hf at 2.34 Å and 5 Zr (4 at 2.35 and 1 at 2.36 Å)"}, "lowest_mixture_of_other_formulas": [{"formula": "ZrC", "space_group": "Fm-3m", "share_of_atoms": 0.833, "formation_energy_eV_per_atom": -1.003, "structure_is_from": "the Materials Project"}, {"formula": "HfC", "space_group": "Fm-3m", "share_of_atoms": 0.167, "formation_energy_eV_per_atom": -1.086, "structure_is_from": "the Materials Project"}], "energy_above_that_mixture_meV_per_atom": 2}, "notes_on_the_results": {"notes": ["Through its 6 C, Hf shares edges with 12 Zr, and corners with 6 Zr. Through their 6 C, Zr1 and Zr3 each share edges with 2 Hf and 10 Zr, and corners with 2 Hf and 4 Zr (Zr–C–Zr 179°). Through its 6 C, Zr2 shares edges with 3 Hf and 9 Zr, and corners with 6 Zr (Zr–C–Zr 179°).", "The relaxed crystal is itself among the listed phases, one from Alexandria.", "No lower state came from starting with parallel spins."]}, "run_times": {"relaxation_and_ground_state": ["The learned potential PET-MAD, first guess at the structure, which DFT may not use (12 atoms): 9 s on 4 vCPUs (Intel Xeon).", "r²SCAN single point, 2 runs (12 atoms): 16 s (4×4×4 k-mesh, spin-polarised) and 18 s (6×6×6 k-mesh, light settings) on 4 vCPUs (Intel Xeon).", "r²SCAN single point, 3 runs (12 atoms): from 6 s (6×6×6 k-mesh, spin-polarised, light settings) to 11 s (576 k-points) on 16 vCPUs (AMD EPYC), summing to 26 s.", "r²SCAN relaxation (12 atoms, 294 k-points, 5 steps): 12 s on 16 vCPUs (AMD EPYC).", "r²SCAN single point with band energies (12 atoms, 288 k-points, bands at 454 k-points): 14 s on 16 vCPUs (AMD EPYC).", "r²SCAN single point with density of states (12 atoms, 5×5×5 k-mesh, 10×10×10 k-mesh for the density of states): 9 s on 16 vCPUs (AMD EPYC).", "r²SCAN+SOC single point with density of states (12 atoms, 5×5×5 k-mesh, 10×10×10 k-mesh for the density of states): 33 s on 16 vCPUs (AMD EPYC).", "Together these used 28 vCPU-minutes."]}}